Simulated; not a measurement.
{"subject": "Segregation of Nb to the coincidence interface of Rh(111) with O-terminated α-quartz SiO2(0001)", "series": ["Guests at the coincidence interface of Rh(111) with O-terminated α-quartz SiO2(0001), in which the guest changes", "Nb at the interfaces of Rh (fcc), in which the other material or the faces that meet changes"], "method": "Plane-wave PAW r²SCAN, at a cutoff of 540 eV, with no spin–orbit coupling, zero-point energy or entropy. The periodic cell has 160 sites and one guest for every 0.81 nm² of the interface, 9.7 Å from its images. Its size is fixed, and its second interface, whose atoms are held, is 14.8 Å away across the Rh. The learned potential PET-MAD proposed forms at the interface from 41 starts. r²SCAN relaxed 9 of those forms, mostly the likeliest to be lowest. The perfect crystal, in a cell of 108 sites, was searched likewise. The starts had the guest both on sites and in holes, and an atom that it replaces goes to the perfect crystal. One of the forms at the interface came instead from our search for this guest's hops. One of the starts at the interface came from no potential, and had the guest on the wire's outermost site. A guest beside a vacancy wasn't tried, and a large one may lie lower there. Nor was it tried on the sites of the SiO2 or inside that, where it may lie lower. Relaxations ran to 0.015 eV/Å, looser than the program's default, on 6 k-points with a Gaussian smearing of 0.25 eV. Each energy is a single point on 28 k-points, at a smearing of 0.15 eV, with a search for lower electronic states, extrapolated to no smearing. In those the program solves a few k-points and interpolates to the rest, which isn't its default, and the search's trials take a coarser mesh. The other cells' meshes are about as dense. The other methods are such single points on r²SCAN's lowest structures, scaled to their own volume of Rh: PBEsol (510 eV, lengths × 0.9943) and RPBE (510 eV, lengths × 1.0142). Neighbours are an element's atoms up to 1.25 times as far as its nearest. A segregation energy is a form's energy less that of the guest's lowest form in the perfect crystal, so a negative one means that the interface binds it. Whether the guest would dissolve or precipitate isn't tested.", "known_errors": "In our tests on 6 cases at interfaces, twice the area moved the lowest segregation energy by 0.04 eV on average (8% of the mean size, and at most 0.11 eV), and the change in the work of separation by 0.07 eV on average (8% of the mean size, and at most 0.18 eV). Harder searches on other potentials found a form over 0.05 eV lower, in the bulk or at the interface, in none of 20 random cases, and on the faces in 4 of 20. None of those tests had a compound wire or SiO2. ", "lab_check": "Too few measurements could be compared to pass or fail our segregation energies at interfaces. Against the only one, a loosely measured enthalpy at Al's interface with Al₂O₃, r²SCAN bound the guest too weakly, by 57% of the measured size.", "clean_interface": {"method": "r²SCAN", "surface_cells_of_wire_and_partner": [13, 4], "angle_between_their_shortest_lattice_vectors_deg": 13.9, "wire_strain_percent": 0, "partner_principal_strains_percent": [-1.5, -1.5], "wire_thickness_A": 14.8, "partner_thickness_A": 11.1, "wire_atoms_in_a_full_layer": 13, "wire_atoms_added_at_the_interface": 1, "wires_outer_layers": [{"atoms": 1, "spacing_from_the_partners_first_layer_A": -0.61}, {"atoms": 13, "spacing_from_the_partners_first_layer_A": 1.71}], "pairs_across_the_interface": {"Rh-O": {"shortest_A": 1.97, "within_2.5_A": {"pairs_per_nm2": 20.9, "mean_A": 2.13}}, "Rh-Si": {"shortest_A": 2.73, "within_3.04_A": {"pairs_per_nm2": 3.7, "mean_A": 2.9}}}, "parted_face": "The faces keep the interface's own arrangement or number of atoms, so they aren't both perfect.", "work_of_adhesion_against_a_perfect_face_J_m2": 3.69, "work_of_parting_one_layer_within_the_wire_J_m2": 4.72, "bonds_that_the_partners_bare_face_formed_A": {"O-O": [1.61, 1.61, 1.61, 1.61]}, "found_by": "learned potentials' searches over translations and the number of the wire's atoms, with the lowest forms relaxed in r²SCAN. The orientation and termination were chosen, and the interface was kept sharp."}, "doubts": ["Some of these results are doubtful; see the notes after them."], "in_the_perfect_crystal": [{"form": "in place of Rh", "r²SCAN": {"site_without_the_guest": {"neighbours": "12 Rh at a mean 2.69 Å", "Voronoi_volume_A3": 13.7}, "guest_to_neighbours_A": {"Rh": [2.69, 2.69, 2.69, 2.69, 2.69, 2.69, 2.69, 2.69, 2.69, 2.69, 2.69, 2.69]}, "guest_Voronoi_volume_A3": 13.8, "largest_move_of_the_host_A": 0.03, "guest_Bader_charge_e": 1.52}}], "at_the_interface": [{"form": "in place of Rh, 1.4 Å from the plane, towards the SiO2", "such_places_per_nm2": 1.23, "r²SCAN": {"site_without_the_guest": {"neighbours": "4 O at a mean 2.05 Å and 1 Rh at a mean 2.46 Å", "Voronoi_volume_A3": 12.4}, "guest_off_that_site_A": 0.47, "guest_to_neighbours_A": {"O": [1.9, 1.92, 2.01, 2.31], "Rh": [2.29]}, "guest_Voronoi_volume_A3": 11.2, "largest_move_of_the_host_A": 1.03, "guest_Bader_charge_e": 2.31, "segregation_energy_eV": -2.46}}, {"form": "in place of Rh, 0.7 Å from the plane (the tightest site)", "such_places_per_nm2": 1.23, "r²SCAN": {"site_without_the_guest": {"neighbours": "2 O at a mean 2.09 Å and 9 Rh at a mean 2.76 Å", "Voronoi_volume_A3": 13.0}, "guest_to_neighbours_A": {"O": [2.01, 2.02], "Rh": [2.67, 2.69, 2.7, 2.71, 2.75, 2.86, 2.87, 2.94, 2.94]}, "guest_Voronoi_volume_A3": 12.9, "largest_move_of_the_host_A": 0.2, "guest_Bader_charge_e": 1.88, "segregation_energy_eV": -1.84}}, {"form": "in place of Rh, 0.9 Å from the plane", "such_places_per_nm2": 1.23, "r²SCAN": {"site_without_the_guest": {"neighbours": "1 O at a mean 2.20 Å and 9 Rh at a mean 2.69 Å", "Voronoi_volume_A3": 14.3}, "guest_off_that_site_A": 0.48, "guest_to_neighbours_A": {"O": [2.05, 2.1], "Rh": [2.59, 2.68, 2.69, 2.7, 2.75, 2.89, 2.98, 2.98, 3.04]}, "guest_Voronoi_volume_A3": 13.5, "largest_move_of_the_host_A": 0.62, "guest_Bader_charge_e": 1.84, "segregation_energy_eV": -1.38}}, {"form": "in place of Rh, 0.9 Å from the plane", "such_places_per_nm2": 1.23, "r²SCAN": {"site_without_the_guest": {"neighbours": "1 O at a mean 2.01 Å and 9 Rh at a mean 2.67 Å", "Voronoi_volume_A3": 13.8}, "guest_to_neighbours_A": {"O": [1.88]}, "guest_Voronoi_volume_A3": 13.3, "largest_move_of_the_host_A": 0.88, "guest_Bader_charge_e": 1.79, "segregation_energy_eV": -1.32}}, {"form": "in place of Rh, 0.3 Å from the plane", "such_places_per_nm2": 1.23, "r²SCAN": {"site_without_the_guest": {"neighbours": "1 O at a mean 2.26 Å and 9 Rh at a mean 2.68 Å", "Voronoi_volume_A3": 13.5}, "guest_off_that_site_A": 0.7, "guest_to_neighbours_A": {"O": [2.13, 2.14, 2.31], "Rh": [2.62, 2.67, 2.68, 2.7, 2.91, 2.92, 3.15], "Si": [2.93, 3.58]}, "guest_Voronoi_volume_A3": 13.4, "largest_move_of_the_host_A": 0.65, "guest_Bader_charge_e": 1.9, "segregation_energy_eV": -1.26}}, {"form": "in place of Rh, 1.0 Å from the plane", "such_places_per_nm2": 1.23, "r²SCAN": {"site_without_the_guest": {"neighbours": "2 O at a mean 2.42 Å and 9 Rh at a mean 2.67 Å", "Voronoi_volume_A3": 13.4}, "guest_off_that_site_A": 0.41, "guest_to_neighbours_A": {"O": [2.03, 2.13], "Rh": [2.61, 2.63, 2.68, 2.72, 2.73, 2.73, 2.88, 2.89, 2.99]}, "guest_Voronoi_volume_A3": 13.1, "largest_move_of_the_host_A": 0.23, "guest_Bader_charge_e": 1.82, "segregation_energy_eV": -1.17}}, {"form": "in place of Rh, 0.9 Å from the plane (the roomiest site)", "such_places_per_nm2": 1.23, "r²SCAN": {"site_without_the_guest": {"neighbours": "1 O at a mean 2.27 Å and 9 Rh at a mean 2.69 Å", "Voronoi_volume_A3": 14.9}, "guest_to_neighbours_A": {"O": [2.08], "Rh": [2.62, 2.65, 2.68, 2.69, 2.74, 2.75, 2.75, 2.75, 2.8]}, "guest_Voronoi_volume_A3": 14.4, "largest_move_of_the_host_A": 0.19, "guest_Bader_charge_e": 1.66, "segregation_energy_eV": -0.53}}], "lowest_form": {"segregation_energy_eV": {"r²SCAN": -2.46, "PBEsol": -2.29, "RPBE": -2.55}, "agreement": "The methods agree on the sign. In r²SCAN, PBEsol and RPBE the interface binds the guest. They span 0.26 eV, or 10% of the largest."}, "cohesion": {"method": "The cell is parted between its two materials by 13 Å of vacuum, with a dipole correction, and relaxed. The change in the work of separation is the guest's energy on the faces less that in its lowest form at the interface (Rice and Wang's measure), so a positive one strengthens it and a negative one embrittles it. This is ideal brittle parting, with no plasticity, and it matters only as far as the guest gathers there. r²SCAN relaxed 4 of the potential's forms on the faces. The two materials stay joined at the cell's second interface.", "lab_check": "This sort missed its lab check, of the sign of a guest's effect on adhesion. With the guest in the lowest form that counted on either face, r²SCAN (in some cases r²SCAN+rVV10) had the right sign in 12 of 13 cases where it lowers a measured adhesion, and in 6 of 11 where it raises one (3 of 11 before we found values on oxides' faces unsound, and stopped counting them). With the guest kept on the wire's face those were 9 of 13 and 9 of 11. Most of the measurements are loose, and a bare face can be far more reactive than a real one.", "doubts": ["The bare oxygen-rich face is far more reactive than a real one, and the lowest way of pairing its oxygens wasn't searched for.", "Some of these results are doubtful; see the notes after them."], "with_the_guest_on_the_face_of_the_wire": {"form": "in place of Rh, 1.7 Å beneath the outermost plane of the face of Rh, which is only of adatoms", "r²SCAN": {"site_without_the_guest": {"neighbours": "10 Rh at a mean 2.68 Å", "Voronoi_volume_A3": 17.3}, "guest_to_neighbours_A": {"Rh": [2.35, 2.62, 2.63, 2.7, 2.7, 2.7, 2.71, 2.75, 2.88, 2.88]}, "guest_Voronoi_volume_A3": 17.4, "largest_move_of_the_host_A": 0.11, "guest_Bader_charge_e": 1.46, "change_in_work_function_eV": 0.04, "segregation_energy_eV": -0.12}, "change_in_work_of_separation_eV_per_guest": {"r²SCAN": 2.34, "PBEsol": 2.05, "RPBE": 2.42}, "at_this_coverage": {"r²SCAN": {"J_m2": 0.46, "percent_of_the_clean_work": 11.6}}, "agreement": "The methods agree on the sign. In r²SCAN, PBEsol and RPBE it raises the work of this parting, which may not be the easiest. They span 0.37 eV, or 15% of the largest."}, "with_the_guest_on_the_face_of_the_other_material": "No value is given. That parting may be the easier one.", "notes_on_the_results": {"doubts": ["In r²SCAN, on the faces, the cell without the guest is magnetic, which may be an artefact.", "So its faces are metastable, and the value of a guest that disturbs them is unsure by up to about 3.2 eV.", "The clean cell has one extra Rh atom in a pocket of the oxide, which the cut leaves as a loosely bound adatom. "]}}, "structure": {"about": "The lowest form at the interface, relaxed in r²SCAN, in Å, from the guest outwards. The interface is normal to z.", "cell": [[9.406, 2.327, 0.0], [-6.718, 6.982, 0.0], [1.248, 0.172, 25.909]], "atoms": "Nb 0.00 0.00 0.00; O 1.74 -0.01 0.76; O -0.06 1.91 -0.20; O -1.89 -0.69 0.13; Rh 0.58 -0.47 -2.16; O -0.16 -1.92 1.26; Si -1.73 -2.22 0.72; O -1.37 1.89 1.91; Rh -0.79 1.94 -2.19; Rh -2.16 -0.44 -2.10; Si -0.60 2.97 0.96; Si 2.92 -1.11 0.88; Si 0.86 -2.16 2.57; Rh 1.92 1.88 -2.22; O 3.05 -1.78 -0.60; Rh -0.75 -2.78 -2.21; O 1.47 1.36 3.12; O 2.36 -2.17 1.97; O -1.92 -3.23 -0.52; O 0.59 -1.00 3.66; O 0.74 3.46 1.70; Rh 3.25 -0.43 -2.20; Rh 1.92 -2.78 -2.17; Si -2.86 1.63 2.51; O -2.58 -2.70 1.99; O -2.92 0.14 3.15; Si 1.87 2.85 2.69; Rh -0.80 0.33 -4.34; Si 1.05 0.41 4.35; Rh -3.45 1.90 -2.17; O -3.93 1.77 1.33; O 4.28 -0.46 1.40; Rh 1.91 0.33 -4.36; Rh 0.59 4.20 -2.21; O -4.79 -0.30 -0.14; Rh 0.55 -2.03 -4.34; O 0.60 -3.61 3.17; Rh 0.55 2.67 -4.34; Rh -2.13 -1.99 -4.34; Rh -4.81 -0.42 -2.10; O -0.16 1.07 5.18; Si -5.24 1.00 0.70; Rh -2.14 2.66 -4.28; O -3.04 2.70 3.71; Rh -3.48 0.32 -4.28; Si -3.69 -0.63 4.35; Rh 4.70 -2.82 -1.74; Rh 3.26 -2.01 -4.33; O 1.86 3.73 4.04; O 2.32 0.21 5.33; O -1.28 -3.12 4.86; Si 5.35 -0.70 2.58; O 5.28 -2.90 0.22; Si -0.16 -4.19 4.48; Rh -0.78 -4.33 -4.35; O -2.64 -0.98 5.51; Rh 4.60 0.33 -4.25; O 5.07 0.33 3.78; Rh 5.97 -0.43 -2.14; O -6.10 0.50 1.99; O -6.11 2.06 -0.16; O 3.40 -2.12 5.06; O 5.25 -2.21 3.16; O -1.12 3.49 5.41; Rh 0.54 1.11 -6.49; Si -0.33 2.32 6.21; Rh -0.80 -1.22 -6.49; Si -1.71 -2.16 6.08; Rh -6.15 1.90 -2.13; Rh 1.89 -1.21 -6.52; O -0.42 -1.47 6.74; Rh -2.16 1.11 -6.49; Si 3.08 -0.96 6.14; Si 4.49 -3.03 4.34; O -4.88 0.26 4.95; Rh -4.82 2.66 -4.29; O 1.11 2.84 6.69; Rh 3.24 1.11 -6.51; Rh -0.82 3.43 -6.48; Rh 0.54 -3.56 -6.50; Rh -3.49 -1.22 -6.48; Rh -6.15 0.33 -4.31; Rh 5.91 -2.00 -4.30; Rh 1.88 3.42 -6.50; Rh -2.15 -3.55 -6.52; O 2.12 -1.54 7.28; O -3.54 1.58 6.75; O -1.14 1.88 7.53; Rh 4.57 -1.22 -6.47; Si -5.02 1.26 6.22; Si 0.65 -1.60 7.93; Rh -3.50 3.44 -6.50; O -2.46 -3.08 7.15; Rh -4.84 1.10 -6.49; O 4.41 -0.45 6.88; O -5.83 2.57 5.69; Si -2.61 1.56 8.08; Rh 0.52 -0.46 -8.68; Si 2.06 3.05 7.98; Rh -0.83 1.88 -8.68; Rh -2.17 -0.45 -8.69; O 0.49 -0.32 8.96; Rh 1.86 1.88 -8.70; Rh -0.84 -2.78 -8.69; Rh 3.22 -0.45 -8.69; O -2.49 0.17 8.95; O 0.60 -2.93 8.81; Rh 1.86 -2.78 -8.70; O 1.85 1.85 9.08; O -5.82 0.60 7.44; Rh -3.51 1.88 -8.68; Rh 0.52 4.20 -8.70; Si 5.56 -0.91 7.93; Rh -3.51 -2.78 -8.69; O 1.70 4.41 8.74; Rh -4.85 -0.45 -8.68; O -3.34 2.62 9.11; Rh 4.55 -2.78 -8.69; O 5.39 -2.36 8.61; Rh -0.96 -0.29 10.43; O 5.63 0.17 9.18; Rh 1.69 -0.34 10.69; Rh -6.19 1.88 -8.68; Rh 0.42 2.05 10.68; Rh -0.83 0.32 -10.86; Rh 1.84 0.32 -10.89; Rh 0.49 -2.01 -10.87; Rh 0.36 -2.67 10.73; Rh 0.51 2.65 -10.87; Rh -2.27 2.12 10.81; Rh -2.36 -2.62 10.70; Rh -2.18 -1.99 -10.90; Rh -3.67 -0.23 10.69; Rh 3.07 2.03 10.71; Rh -2.18 2.65 -10.89; Rh 3.08 -2.59 10.71; Rh -3.52 0.32 -10.89; Rh 3.19 -1.99 -10.88; Rh 4.35 -0.27 10.73; Rh 1.70 4.40 10.69; Rh -0.84 -4.34 -10.88; Rh 4.54 0.32 -10.86; Rh -4.95 2.05 10.70; Rh -4.87 2.65 -10.87; Rh 5.73 -2.59 10.60; Rh 5.88 -2.01 -10.89; Rh -6.22 0.32 -10.90; Rh 0.36 -1.04 12.82; Rh -0.93 1.29 12.81; Rh 1.74 1.27 12.89; Rh -2.28 -1.03 12.83; Rh 3.06 -1.05 12.80; Rh -0.98 -3.36 12.82; Rh 0.39 3.62 12.81; Rh 1.72 -3.36 12.88; Rh -3.63 1.27 12.88; Rh -2.28 3.63 12.88; Rh 4.44 1.30 12.82; Rh 5.76 -1.04 12.88; Rh -6.32 1.31 12.81"}, "notes_on_the_results": {"doubts": ["A form that counts at the interface moves three or more of the host's atoms by over 0.6 Å in this narrow cell, so its energy may depend on the coverage. "]}, "run_times": ["relaxations with the learned potential PET-MAD, which propose the guest's sites, 3 runs (108 to 160 atoms): 122 to 1,603 s each on 16 vCPUs (AMD EPYC, Intel Xeon).", "r²SCAN relaxation, 4 runs (108 to 109 atoms): 141 to 646 s each on 8 vCPUs (AMD EPYC, Intel Xeon).", "r²SCAN single point, with a search for lower electronic states, in the DFT code, 5 runs (108 to 160 atoms): 40 to 214 s each on one H100.", "r²SCAN single point, with a search for lower electronic states, in the DFT code, 7 runs (108 to 160 atoms): 778 to 2,036 s each on 16 vCPUs (AMD EPYC, Intel Xeon).", "PBEsol stresses of the perfect crystal, for its lattice, in the DFT code (1 atoms): 6 s on 16 vCPUs (AMD EPYC).", "PBEsol single point, with a search for lower electronic states, in the DFT code (108 atoms): 110 s on 16 vCPUs (Intel Xeon).", "PBEsol single point, with a search for lower electronic states, in the DFT code, 3 runs (108 to 160 atoms): 26 to 40 s each on one H200.", "RPBE stresses of the perfect crystal, for its lattice, in the DFT code (1 atoms): 5 s on 16 vCPUs (AMD EPYC).", "RPBE single point, with a search for lower electronic states, in the DFT code (108 atoms): 197 s on 16 vCPUs (AMD EPYC).", "RPBE single point, with a search for lower electronic states, in the DFT code, 6 runs (108 to 160 atoms): 22 to 65 s each on one H100.", "r²SCAN relaxation, 10 runs (160 atoms): 15 to 67 s each on one H100.", "r²SCAN relaxation, 11 runs (160 to 161 atoms): 396 to 1,108 s each on 16 vCPUs (AMD EPYC, Intel Xeon, Intel Xeon Platinum 8488C).", "r²SCAN single point, with a search for lower electronic states, in the DFT code (160 atoms): 61 s on one H200.", "PBEsol single point, with a search for lower electronic states, in the DFT code, 3 runs (160 atoms): 28 to 62 s each on one H100.", "r²SCAN relaxation (160 atoms): 48 s on one H200."]}